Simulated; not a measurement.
{"material": "Pd₂B on Si(110)", "family": "metallic compounds on silicon and germanium", "design": {"semiconductor": "Si", "face": "(110)", "contact": "Pd2B"}, "name": "Pd₂B on Si(110)", "semiconductor": "Si", "semiconductor_face": "(110)", "contact": "Pd2B", "contact_structure": "relaxed from COD 1511294", "contact_space_group": "Pnnm", "spin": "none, so any magnetic order is left out", "terminating_element": null, "segregated_element": null, "method": "Periodic cells of alternating semiconductor and contact, each with two interfaces and its own orientation of the contact, which takes the strain. The learned potential PET-MAD chose each cell's endings and arrangement. Our DFT code then relaxed all but the semiconductor's middle in r²SCAN (PAW, 480 eV). A barrier joins r²SCAN's Fermi level to the bulk's HSE06 band edges through the electrostatic potential in that middle, with spin–orbit coupling in the valence edge. It and the interface energy are means of the cell's two interfaces. The interface energy is against the bulk semiconductor and the strained contact, whose strain energy is the learned potential's, at the chemical potentials given, which are in the middle of any range that is left free, and against the pure element for any added atoms. That with no reservoir has each cell at the potentials that favour it least, of those that the two crystals allow. A relaxation has settled once its forces are under 0.12 eV/Å and the next step promises under 0.03 eV, or once they are under 0.35 eV/Å and two steps have gained under 0.03 eV.", "check_against_measurements": {"summary": "This method failed its comparison with measurements on such contacts. Against published barriers of 12 compound contacts on Si and Ge, half of them sputtered nitrides and most with one reading, it was 0.30 eV off (root mean square). The difference between two contacts was 0.36 eV off, which is worse than the 0.26 eV of predicting none, and had the right sign in only 7 of 18 pairs that differ by 0.2 eV or more. Three of the nitrides, including the worst miss, had an amorphous layer at the interface, which the calculation lacks, but it fails without them too. SiGe and interface energies are unchecked. So these values are this method's, and aren't known to be a real contact's.", "properties": {}}, "notes": ["every interface is clean and at 0 K; the search lets the outer 3 to 4 Å of each crystal mix, which for a reactive metal can take up most or all of the contact, as that may be only 11 Å thick", "the search is short and can miss the lowest arrangement, and the barriers have no image lowering or band bending", "the k-mesh is shifted to leave out the zone's centre, so states at a band's very edge aren't sampled; a negative barrier means that the Fermi level lies in the band, and its size is rough", "VASP supplied the band edges' small steps from the k-mesh to the true extrema, and the spin–orbit shift"], "caution": "Some of these results are doubtful; see the notes after them.", "electron_barrier_eV": 0.51, "hole_barrier_eV": 0.61, "hse06_band_gap_eV": 1.12, "interface_energy_J_per_m2": -0.05, "interface_energy_with_no_reservoir_J_per_m2": 0.32, "values_are": "means over the cells", "cells_without_a_result": 0, "barrier_standard_error_eV": 0.07, "barrier_standard_error_is": "from the 0.14 eV by which such a contact's cells usually scatter", "chemical_potentials_against_the_elements_eV": {"Si": 0.0, "Pd": -0.21, "B": -0.43}, "cells": [{"contact_face": "(010)", "contact_strains_percent": [-0.2, -5.7], "area_angstrom2": 41.8, "formula": "B15Pd40Si52", "electron_barrier_eV": 0.32, "hole_barrier_eV": 0.8, "interface_energy_J_per_m2": -0.14, "k_mesh": [6, 4, 1], "largest_force_eV_per_angstrom": 0.073, "relaxation_settled": true, "thickest_mixed_layer_angstrom": 0.4, "contact_atoms": 55, "contact_atoms_over_3.6_angstrom_from_the_semiconductors": 37, "structure_from_the_learned_potential": {"lattice_angstrom": [[0.0, 5.44, 0.0], [-7.693, 0.0, 0.0], [1.277, -1.861, 40.873]], "species": ["Pd", "Pd", "Pd", "B", "B", "B", "Pd", "Pd", "Pd", "Pd", "Pd", "Pd", "Si", "Si", "Si", "Si", "Pd", "Pd", "Si", "Si", "Si", "Si", "Si", "Si", "Si", "Si", "Si", "Si", "Si", "Si", "Si", "Si", "Si", "Si", "Si", "Si", "Si", "Si", "Si", "Si", "Si", "Si", "Si", "Si", "Si", "Si", "Si", "Si", "Si", "Si", "Si", "Si", "Si", "Si", "Si", "Si", "Si", "Si", "Si", "Si", "Si", "Si", "Pd", "Pd", "Si", "Si", "Si", "Si", "Pd", "Pd", "Pd", "Pd", "Pd", "Pd", "B", "B", "B", "Pd", "Pd", "Pd", "Pd", "Pd", "Pd", "B", "B", "B", "Pd", "Pd", "Pd", "Pd", "Pd", "Pd", "B", "B", "B", "Pd", "Pd", "Pd", "Pd", "Pd", "Pd", "B", "B", "B", "Pd", "Pd", "Pd"], "cartesian_positions_angstrom": [[-2.21, 2.664, -15.899], [-7.333, 4.526, -15.887], [-4.811, 0.824, -15.864], [-4.148, 2.653, -15.107], [-1.619, 4.558, -15.084], [-6.758, 0.959, -15.03], [-6.006, 2.728, -14.134], [-3.516, 4.365, -14.118], [-0.88, 0.768, -14.066], [-0.912, 3.453, -13.433], [-3.478, 1.599, -13.329], [-5.983, 0.08, -13.14], [-5.206, 2.175, -11.786], [-4.399, 4.403, -11.748], [-7.29, 4.238, -11.645], [-2.243, 2.682, -11.628], [-2.094, 5.154, -11.467], [-7.58, 1.787, -11.398], [-1.942, 1.442, -9.626], [-3.867, 5.406, -9.62], [-7.675, 5.391, -9.62], [-5.746, 1.38, -9.596], [-5.763, 2.754, -7.698], [-3.826, 4.071, -7.692], [-1.912, 2.725, -7.66], [-7.698, 4.079, -7.672], [-5.763, 1.369, -5.78], [-1.921, 1.348, -5.756], [-3.846, -0.001, -5.771], [0.007, 0.009, -5.76], [-3.846, 4.08, -3.846], [0.0, 4.08, -3.846], [-1.923, 2.72, -3.846], [-5.77, 2.72, -3.846], [-1.923, 1.36, -1.923], [-5.77, 1.36, -1.923], [0.0, 0.0, -1.923], [-3.846, 0.0, -1.923], [0.0, 4.08, 0.0], [-3.846, 4.08, 0.0], [-5.77, 2.72, 0.0], [-1.923, 2.72, 0.0], [-5.77, 1.36, 1.923], [-1.923, 1.36, 1.923], [-3.846, 0.0, 1.923], [0.0, 0.0, 1.923], [-3.846, 4.08, 3.846], [0.0, 4.08, 3.846], [-1.923, 2.72, 3.846], [-5.77, 2.72, 3.846], [-1.93, 1.345, 5.753], [-5.771, 1.365, 5.776], [-0.003, 0.008, 5.761], [-3.854, -0.006, 5.778], [-1.927, 2.719, 7.656], [-0.02, 4.07, 7.668], [-5.779, 2.744, 7.692], [-3.844, 4.062, 7.703], [-5.761, 1.364, 9.583], [-7.683, 5.388, 9.613], [-1.946, 1.433, 9.619], [-3.885, 5.399, 9.632], [-7.678, 1.751, 11.444], [-2.206, 5.184, 11.476], [-2.243, 2.745, 11.582], [-7.329, 4.243, 11.649], [-5.346, 2.211, 11.752], [-4.498, 4.421, 11.798], [-6.058, 0.105, 13.205], [-3.55, 1.741, 13.24], [-1.02, 3.609, 13.439], [-6.103, 2.778, 14.14], [-0.99, 0.869, 14.125], [-3.604, 4.445, 14.132], [-2.838, 0.762, 15.045], [-5.466, 4.521, 15.084], [-0.274, 2.56, 15.109], [-4.798, 0.892, 15.86], [-7.385, 4.472, 15.906], [-2.254, 2.624, 15.907], [-7.364, 1.741, 16.931], [-4.804, 3.581, 16.896], [-2.243, 5.348, 16.885], [-0.315, 5.354, 17.756], [-5.431, 1.746, 17.734], [-2.88, 3.542, 17.74], [-0.966, 3.554, 18.607], [-6.081, 5.376, 18.598], [-3.519, 1.735, 18.584], [-0.96, 0.83, 19.592], [-6.082, 2.653, 19.586], [-3.522, 4.457, 19.591], [-0.312, 2.64, 20.44], [-5.441, 4.462, 20.441], [-2.883, 0.829, 20.438], [-2.236, 2.634, 21.296], [-7.361, 4.45, 21.293], [-4.799, 0.833, 21.294], [-7.363, 1.732, 22.282], [-4.802, 3.56, 22.296], [-2.231, 5.35, 22.281], [-0.31, 5.359, 23.128], [-5.451, 1.755, 23.141], [-2.888, 3.548, 23.141], [-0.962, 3.544, 23.979], [-6.077, 5.381, 23.996], [-3.515, 1.711, 23.962]]}, "structure_relaxed_in_r2scan": {"lattice_angstrom": [[0.0, 5.44, 0.0], [-7.693, 0.0, 0.0], [1.266, -1.921, 40.859]], "species": ["Pd", "Pd", "Pd", "B", "B", "B", "Pd", "Pd", "Pd", "Pd", "Pd", "Pd", "Si", "Si", "Si", "Si", "Pd", "Pd", "Si", "Si", "Si", "Si", "Si", "Si", "Si", "Si", "Si", "Si", "Si", "Si", "Si", "Si", "Si", "Si", "Si", "Si", "Si", "Si", "Si", "Si", "Si", "Si", "Si", "Si", "Si", "Si", "Si", "Si", "Si", "Si", "Si", "Si", "Si", "Si", "Si", "Si", "Si", "Si", "Si", "Si", "Si", "Si", "Pd", "Pd", "Si", "Si", "Si", "Si", "Pd", "Pd", "Pd", "Pd", "Pd", "Pd", "B", "B", "B", "Pd", "Pd", "Pd", "Pd", "Pd", "Pd", "B", "B", "B", "Pd", "Pd", "Pd", "Pd", "Pd", "Pd", "B", "B", "B", "Pd", "Pd", "Pd", "Pd", "Pd", "Pd", "B", "B", "B", "Pd", "Pd", "Pd"], "cartesian_positions_angstrom": [[-2.194, 2.731, -15.881], [-7.34, 4.57, -15.863], [-4.806, 0.86, -15.854], [-4.126, 2.681, -15.096], [-1.608, 4.609, -15.055], [-6.756, 0.999, -15.029], [-5.999, 2.782, -14.119], [-3.492, 4.366, -14.041], [-0.894, 0.832, -14.048], [-0.877, 3.526, -13.364], [-3.506, 1.583, -13.328], [-5.999, 0.143, -13.154], [-5.236, 2.19, -11.751], [-4.446, 4.418, -11.735], [-7.093, 4.132, -11.651], [-2.285, 2.693, -11.663], [-2.084, 5.143, -11.399], [-7.653, 1.748, -11.351], [-2.0, 1.459, -9.671], [-3.874, 5.383, -9.618], [-7.65, 5.328, -9.687], [-5.756, 1.35, -9.587], [-5.778, 2.737, -7.706], [-3.833, 4.046, -7.702], [-1.909, 2.691, -7.677], [-7.714, 4.084, -7.695], [-5.771, 1.364, -5.784], [-1.923, 1.343, -5.759], [-3.848, -0.011, -5.786], [0.0, -0.0, -5.771], [-3.846, 4.08, -3.846], [0.0, 4.08, -3.846], [-1.923, 2.72, -3.846], [-5.77, 2.72, -3.846], [-1.923, 1.36, -1.923], [-5.77, 1.36, -1.923], [0.0, 0.0, -1.923], [-3.846, 0.0, -1.923], [0.0, 4.08, 0.0], [-3.846, 4.08, 0.0], [-5.77, 2.72, 0.0], [-1.923, 2.72, 0.0], [-5.77, 1.36, 1.923], [-1.923, 1.36, 1.923], [-3.846, 0.0, 1.923], [0.0, 0.0, 1.923], [-3.846, 4.08, 3.846], [0.0, 4.08, 3.846], [-1.923, 2.72, 3.846], [-5.77, 2.72, 3.846], [-1.926, 1.352, 5.761], [-5.774, 1.371, 5.784], [-0.002, 0.008, 5.766], [-3.85, -0.003, 5.785], [-1.916, 2.713, 7.674], [-0.026, 4.102, 7.691], [-5.782, 2.755, 7.7], [-3.84, 4.068, 7.712], [-5.755, 1.39, 9.595], [-7.644, 5.373, 9.669], [-1.989, 1.482, 9.663], [-3.88, 5.422, 9.622], [-7.701, 1.75, 11.393], [-2.138, 5.176, 11.421], [-2.288, 2.762, 11.633], [-7.227, 4.209, 11.67], [-5.338, 2.28, 11.756], [-4.489, 4.502, 11.779], [-6.051, 0.15, 13.219], [-3.565, 1.64, 13.224], [-0.995, 3.625, 13.408], [-6.123, 2.798, 14.096], [-0.992, 0.884, 14.09], [-3.61, 4.37, 14.112], [-2.843, 0.721, 15.04], [-5.472, 4.52, 15.094], [-0.294, 2.556, 15.107], [-4.799, 0.884, 15.857], [-7.394, 4.456, 15.903], [-2.258, 2.599, 15.894], [-7.361, 1.719, 16.908], [-4.806, 3.569, 16.885], [-2.248, 5.322, 16.869], [-0.327, 5.35, 17.756], [-5.436, 1.736, 17.739], [-2.881, 3.523, 17.736], [-0.968, 3.545, 18.609], [-6.093, 5.366, 18.603], [-3.53, 1.729, 18.595], [-0.972, 0.83, 19.576], [-6.09, 2.649, 19.569], [-3.525, 4.452, 19.577], [-0.313, 2.627, 20.44], [-5.441, 4.451, 20.438], [-2.887, 0.817, 20.441], [-2.23, 2.615, 21.315], [-7.36, 4.434, 21.297], [-4.8, 0.813, 21.302], [-7.362, 1.715, 22.278], [-4.799, 3.535, 22.28], [-2.229, 5.338, 22.276], [-0.304, 5.339, 23.124], [-5.449, 1.74, 23.146], [-2.887, 3.535, 23.136], [-0.969, 3.544, 23.998], [-6.08, 5.368, 24.001], [-3.52, 1.704, 23.983]]}}, {"contact_face": "(110)", "contact_strains_percent": [-0.2, -4.4], "area_angstrom2": 62.8, "formula": "B18Pd51Si76", "electron_barrier_eV": 0.62, "hole_barrier_eV": 0.5, "interface_energy_J_per_m2": -0.16, "rough_electron_barriers_at_the_semiconductors_upper_and_lower_faces_from_the_field_in_its_middle_eV": [0.84, 0.39], "depth_of_the_deepest_atom_whose_bonding_differs_from_the_bulks_angstrom": 4.0, "k_mesh": [4, 4, 1], "largest_force_eV_per_angstrom": 0.112, "relaxation_settled": true, "thickest_mixed_layer_angstrom": 2.1, "contact_atoms": 69, "contact_atoms_over_3.6_angstrom_from_the_semiconductors": 32, "structure_from_the_learned_potential": {"lattice_angstrom": [[3.846, 5.44, 0.0], [-7.693, 5.44, 0.0], [-0.477, -0.049, 37.7]], "species": ["B", "B", "B", "B", "B", "B", "Pd", "Pd", "Pd", "Pd", "Pd", "Pd", "Pd", "Pd", "Pd", "Si", "Si", "Si", "Pd", "Pd", "Pd", "Pd", "Pd", "Si", "Si", "Si", "Si", "Si", "Si", "Si", "Si", "Si", "Si", "Si", "Si", "Si", "Si", "Si", "Si", "Si", "Si", "Si", "Si", "Si", "Si", "Si", "Si", "Si", "Si", "Si", "Si", "Si", "Si", "Si", "Si", "Si", "Si", "Si", "Si", "Si", "Si", "Si", "Si", "Si", "Si", "Si", "Si", "Si", "Si", "Si", "Si", "Si", "Si", "Si", "Si", "Si", "Si", "Si", "Si", "Si", "Si", "Si", "Si", "Si", "Si", "Si", "Si", "Si", "Si", "Si", "Si", "Pd", "Pd", "Pd", "Pd", "Si", "Si", "Pd", "Si", "Si", "Si", "Pd", "Pd", "Pd", "Pd", "Pd", "Pd", "Pd", "Pd", "B", "B", "B", "B", "B", "B", "Pd", "Pd", "Pd", "Pd", "Pd", "Pd", "Pd", "Pd", "Pd", "Pd", "Pd", "Pd", "B", "B", "B", "B", "B", "B", "Pd", "Pd", "Pd", "Pd", "Pd", "Pd", "Pd", "Pd", "Pd", "Pd", "Pd", "Pd"], "cartesian_positions_angstrom": [[-5.691, 8.286, -14.559], [-0.475, 4.716, -14.53], [-2.962, 6.64, -14.56], [-6.225, 4.793, -14.86], [-1.173, 1.082, -14.808], [-3.681, 2.95, -14.653], [-3.605, 8.629, -14.339], [1.564, 4.864, -14.199], [-0.912, 6.702, -14.163], [-7.383, 5.91, -13.386], [-2.137, 2.227, -13.337], [-4.949, 3.997, -13.292], [-5.73, 7.993, -12.388], [-3.134, 6.575, -12.46], [-0.65, 4.465, -12.335], [-3.138, 4.284, -11.719], [-3.673, 9.321, -12.02], [-0.278, 2.122, -11.54], [2.124, 5.394, -11.449], [-0.176, 7.446, -11.313], [-5.666, 4.297, -10.55], [-1.619, 3.439, -10.018], [-4.088, 8.011, -10.021], [-0.082, 5.362, -9.968], [-3.635, 5.503, -9.677], [-6.083, 6.762, -10.038], [-1.815, 7.105, -9.624], [-3.938, 10.61, -9.569], [1.835, 6.605, -9.404], [0.02, 4.096, -7.852], [-3.809, 4.197, -7.655], [1.873, 2.601, -7.878], [-1.934, 2.76, -7.6], [-1.838, 8.224, -7.586], [-3.877, 9.4, -7.588], [-1.874, 6.793, -5.739], [-5.794, 6.806, -5.824], [-1.927, 1.331, -5.736], [-3.832, 5.503, -5.73], [-0.013, -0.008, -5.75], [0.012, 5.399, -5.827], [-3.846, 4.08, -3.846], [-3.846, 9.519, -3.846], [0.0, 4.08, -3.846], [-1.923, 8.159, -3.846], [1.923, 2.72, -3.846], [-1.923, 2.72, -3.846], [-1.923, 6.8, -1.923], [-5.77, 6.8, -1.923], [-1.923, 1.36, -1.923], [-3.846, 5.44, -1.923], [0.0, 0.0, -1.923], [0.0, 5.44, -1.923], [-3.846, 4.08, 0.0], [-3.846, 9.519, 0.0], [0.0, 4.08, 0.0], [-1.923, 8.159, 0.0], [1.923, 2.72, 0.0], [-1.923, 2.72, 0.0], [-1.923, 6.8, 1.923], [-5.77, 6.8, 1.923], [-1.923, 1.36, 1.923], [-3.846, 5.44, 1.923], [0.0, 0.0, 1.923], [0.0, 5.44, 1.923], [-3.846, 4.08, 3.846], [-3.846, 9.519, 3.846], [0.0, 4.08, 3.846], [-1.923, 8.159, 3.846], [1.923, 2.72, 3.846], [-1.923, 2.72, 3.846], [-1.946, 6.778, 5.741], [-5.759, 6.81, 5.776], [-1.92, 1.361, 5.783], [-3.864, 5.411, 5.793], [0.009, 0.004, 5.798], [-0.003, 5.445, 5.76], [1.942, 2.766, 7.676], [-1.964, 8.116, 7.657], [-0.004, 4.078, 7.674], [-1.922, 2.716, 7.718], [-3.88, 4.015, 7.72], [-3.826, 9.567, 7.775], [-1.97, 6.624, 9.467], [-5.716, 6.837, 9.578], [0.033, 5.364, 9.636], [-1.956, 1.406, 9.679], [-3.923, 5.304, 9.688], [0.011, 0.078, 9.74], [-2.232, 8.051, 11.264], [-5.18, 8.145, 11.475], [0.092, 3.891, 11.517], [-2.482, 2.279, 11.852], [-4.471, 4.398, 11.878], [-3.571, 9.924, 11.903], [1.829, 5.337, 12.386], [-2.204, 4.716, 12.593], [-3.454, 6.893, 13.114], [-0.867, 7.396, 13.061], [-5.847, 6.013, 13.109], [-0.646, 2.461, 13.337], [1.678, 3.07, 13.707], [-0.271, 5.233, 13.937], [-0.405, 0.252, 14.432], [-5.426, 3.826, 14.493], [-2.774, 2.146, 14.615], [-2.791, 4.87, 15.21], [-5.366, 6.507, 15.49], [-0.316, 2.946, 15.703], [-3.971, 3.278, 15.972], [-6.609, 4.902, 15.973], [-1.491, 1.273, 16.11], [1.765, 3.065, 15.96], [-0.819, 4.966, 16.03], [-3.329, 6.761, 15.852], [1.258, 5.048, 16.377], [-1.316, 6.974, 16.241], [-3.902, 8.691, 16.263], [-2.62, 2.486, 17.381], [-5.138, 4.278, 17.345], [0.021, 0.589, 17.337], [-1.027, 4.644, 18.118], [-3.562, 6.438, 18.057], [1.55, 2.772, 18.113], [1.569, 5.564, 19.108], [-1.007, 7.38, 19.077], [-3.562, 9.182, 19.093], [-2.819, 2.109, 19.487], [-5.367, 3.904, 19.474], [-0.224, 0.297, 19.45], [0.414, 3.919, 19.538], [-2.167, 5.741, 19.526], [-4.708, 7.522, 19.516], [-0.775, 2.266, 19.84], [-3.336, 4.09, 19.897], [-5.88, 5.869, 19.897], [-0.751, 5.011, 20.938], [-3.289, 6.835, 20.93], [1.817, 3.166, 20.928], [0.76, 7.214, 21.592], [-1.716, 8.98, 21.612], [3.346, 5.388, 21.543], [-0.459, 2.726, 22.608], [-2.995, 4.579, 22.738], [-5.481, 6.35, 22.682]]}, "structure_relaxed_in_r2scan": {"lattice_angstrom": [[3.846, 5.44, 0.0], [-7.693, 5.44, 0.0], [-0.541, -0.044, 37.635]], "species": ["B", "B", "B", "B", "B", "B", "Pd", "Pd", "Pd", "Pd", "Pd", "Pd", "Pd", "Pd", "Pd", "Si", "Si", "Si", "Pd", "Pd", "Pd", "Pd", "Pd", "Si", "Si", "Si", "Si", "Si", "Si", "Si", "Si", "Si", "Si", "Si", "Si", "Si", "Si", "Si", "Si", "Si", "Si", "Si", "Si", "Si", "Si", "Si", "Si", "Si", "Si", "Si", "Si", "Si", "Si", "Si", "Si", "Si", "Si", "Si", "Si", "Si", "Si", "Si", "Si", "Si", "Si", "Si", "Si", "Si", "Si", "Si", "Si", "Si", "Si", "Si", "Si", "Si", "Si", "Si", "Si", "Si", "Si", "Si", "Si", "Si", "Si", "Si", "Si", "Si", "Si", "Si", "Si", "Pd", "Pd", "Pd", "Pd", "Si", "Si", "Pd", "Si", "Si", "Si", "Pd", "Pd", "Pd", "Pd", "Pd", "Pd", "Pd", "Pd", "B", "B", "B", "B", "B", "B", "Pd", "Pd", "Pd", "Pd", "Pd", "Pd", "Pd", "Pd", "Pd", "Pd", "Pd", "Pd", "B", "B", "B", "B", "B", "B", "Pd", "Pd", "Pd", "Pd", "Pd", "Pd", "Pd", "Pd", "Pd", "Pd", "Pd", "Pd"], "cartesian_positions_angstrom": [[-5.691, 8.237, -14.543], [-0.446, 4.704, -14.502], [-2.899, 6.697, -14.483], [-6.176, 4.761, -14.799], [-1.139, 1.038, -14.774], [-3.623, 2.934, -14.624], [-3.614, 8.638, -14.414], [1.595, 4.846, -14.219], [-0.83, 6.708, -14.199], [-7.345, 5.886, -13.346], [-2.104, 2.121, -13.226], [-5.045, 3.883, -13.185], [-5.71, 7.982, -12.397], [-2.932, 6.83, -12.328], [-0.57, 4.433, -12.294], [-3.065, 4.341, -11.89], [-3.668, 9.303, -12.03], [-0.225, 2.093, -11.541], [2.128, 5.345, -11.426], [-0.141, 7.464, -11.208], [-5.693, 4.252, -10.464], [-1.681, 3.352, -10.073], [-4.17, 8.04, -9.976], [-0.166, 5.322, -9.967], [-3.647, 5.477, -9.799], [-6.118, 6.734, -10.019], [-1.869, 7.064, -9.623], [-3.965, 10.602, -9.516], [1.785, 6.529, -9.37], [0.0, 4.088, -7.832], [-3.846, 4.199, -7.707], [1.854, 2.596, -7.838], [-1.952, 2.768, -7.626], [-1.872, 8.21, -7.587], [-3.901, 9.396, -7.543], [-1.877, 6.788, -5.736], [-5.8, 6.799, -5.806], [-1.942, 1.344, -5.75], [-3.839, 5.49, -5.754], [-0.027, 0.002, -5.733], [0.008, 5.394, -5.817], [-3.846, 4.08, -3.846], [-3.846, 9.519, -3.846], [0.0, 4.08, -3.846], [-1.923, 8.159, -3.846], [1.923, 2.72, -3.846], [-1.923, 2.72, -3.846], [-1.923, 6.8, -1.923], [-5.77, 6.8, -1.923], [-1.923, 1.36, -1.923], [-3.846, 5.44, -1.923], [0.0, 0.0, -1.923], [0.0, 5.44, -1.923], [-3.846, 4.08, 0.0], [-3.846, 9.519, 0.0], [0.0, 4.08, 0.0], [-1.923, 8.159, 0.0], [1.923, 2.72, 0.0], [-1.923, 2.72, 0.0], [-1.923, 6.8, 1.923], [-5.77, 6.8, 1.923], [-1.923, 1.36, 1.923], [-3.846, 5.44, 1.923], [0.0, 0.0, 1.923], [0.0, 5.44, 1.923], [-3.846, 4.08, 3.846], [-3.846, 9.519, 3.846], [0.0, 4.08, 3.846], [-1.923, 8.159, 3.846], [1.923, 2.72, 3.846], [-1.923, 2.72, 3.846], [-1.939, 6.776, 5.734], [-5.756, 6.805, 5.769], [-1.919, 1.356, 5.784], [-3.857, 5.414, 5.788], [0.01, 0.003, 5.795], [-0.002, 5.443, 5.752], [1.94, 2.762, 7.664], [-1.953, 8.122, 7.634], [-0.009, 4.068, 7.649], [-1.92, 2.71, 7.715], [-3.87, 4.016, 7.707], [-3.825, 9.559, 7.759], [-1.947, 6.642, 9.458], [-5.727, 6.834, 9.576], [0.04, 5.371, 9.594], [-1.938, 1.374, 9.668], [-3.907, 5.339, 9.652], [0.014, 0.058, 9.724], [-2.124, 8.097, 11.251], [-5.307, 8.304, 11.396], [0.092, 3.936, 11.501], [-2.536, 2.326, 11.805], [-4.454, 4.474, 11.857], [-3.57, 9.903, 11.89], [1.843, 5.405, 12.378], [-2.214, 4.798, 12.583], [-3.441, 6.967, 13.05], [-0.864, 7.368, 13.089], [-5.84, 6.039, 13.098], [-0.699, 2.541, 13.296], [1.646, 3.038, 13.676], [-0.255, 5.224, 13.923], [-0.397, 0.338, 14.366], [-5.432, 3.858, 14.443], [-2.774, 2.168, 14.59], [-2.818, 4.889, 15.205], [-5.355, 6.535, 15.48], [-0.307, 2.952, 15.686], [-3.976, 3.291, 15.958], [-6.605, 4.935, 15.912], [-1.49, 1.291, 16.093], [1.774, 3.086, 15.969], [-0.826, 4.971, 16.024], [-3.346, 6.758, 15.962], [1.258, 5.066, 16.352], [-1.316, 6.99, 16.163], [-3.889, 8.726, 16.217], [-2.622, 2.487, 17.357], [-5.164, 4.274, 17.312], [0.024, 0.599, 17.309], [-1.022, 4.701, 18.11], [-3.557, 6.478, 18.069], [1.581, 2.827, 18.106], [1.555, 5.566, 19.128], [-1.018, 7.386, 19.086], [-3.574, 9.185, 19.155], [-2.829, 2.111, 19.471], [-5.37, 3.919, 19.446], [-0.231, 0.311, 19.409], [0.399, 3.952, 19.555], [-2.18, 5.758, 19.539], [-4.714, 7.546, 19.551], [-0.778, 2.293, 19.718], [-3.337, 4.098, 19.844], [-5.871, 5.89, 19.807], [-0.832, 4.99, 20.964], [-3.317, 6.792, 20.966], [1.738, 3.106, 20.937], [0.773, 7.247, 21.563], [-1.679, 9.033, 21.581], [3.386, 5.445, 21.494], [-0.53, 2.713, 22.603], [-3.084, 4.595, 23.212], [-5.481, 6.293, 22.776]]}}, {"contact_face": "(010)", "contact_strains_percent": [5.9, -0.0], "area_angstrom2": 62.8, "formula": "B24Pd60Si84", "electron_barrier_eV": 0.56, "hole_barrier_eV": 0.56, "interface_energy_J_per_m2": 0.04, "k_mesh": [4, 4, 1], "largest_force_eV_per_angstrom": 0.079, "relaxation_settled": true, "thickest_mixed_layer_angstrom": 1.5, "contact_atoms": 84, "contact_atoms_over_3.6_angstrom_from_the_semiconductors": 59, "structure_from_the_learned_potential": {"lattice_angstrom": [[3.846, 5.44, 0.0], [-7.693, 5.44, 0.0], [-1.519, -2.887, 44.093]], "species": ["Pd", "Pd", "Pd", "Pd", "B", "B", "B", "B", "Pd", "Pd", "Pd", "Pd", "Pd", "Pd", "Pd", "Pd", "Si", "Si", "Si", "Si", "Si", "Si", "Pd", "Pd", "Si", "Si", "Si", "Si", "Si", "Si", "Si", "Si", "Si", "Si", "Si", "Si", "Si", "Si", "Si", "Si", "Si", "Si", "Si", "Si", "Si", "Si", "Si", "Si", "Si", "Si", "Si", "Si", "Si", "Si", "Si", "Si", "Si", "Si", "Si", "Si", "Si", "Si", "Si", "Si", "Si", "Si", "Si", "Si", "Si", "Si", "Si", "Si", "Si", "Si", "Si", "Si", "Si", "Si", "Si", "Si", "Si", "Si", "Si", "Si", "Si", "Si", "Si", "Si", "Si", "Si", "Si", "Si", "Si", "Si", "Si", "Si", "Pd", "Pd", "Si", "Si", "Si", "Si", "Si", "Si", "Pd", "Pd", "Pd", "Pd", "Pd", "Pd", "Pd", "Pd", "B", "B", "B", "B", "Pd", "Pd", "Pd", "Pd", "Pd", "Pd", "Pd", "Pd", "B", "B", "B", "B", "Pd", "Pd", "Pd", "Pd", "Pd", "Pd", "Pd", "Pd", "B", "B", "B", "B", "Pd", "Pd", "Pd", "Pd", "Pd", "Pd", "Pd", "Pd", "B", "B", "B", "B", "Pd", "Pd", "Pd", "Pd", "Pd", "Pd", "Pd", "Pd", "B", "B", "B", "B", "Pd", "Pd", "Pd", "Pd"], "cartesian_positions_angstrom": [[-5.02, 7.624, -15.69], [-3.114, 10.364, -15.679], [-1.139, 4.857, -15.666], [-2.958, 2.25, -15.605], [-0.944, 6.853, -15.116], [0.748, 1.525, -14.975], [2.727, 4.183, -14.946], [-3.104, 4.282, -14.874], [-1.191, 8.84, -14.184], [-2.888, 6.384, -14.212], [0.889, 3.506, -14.093], [2.782, 6.169, -14.029], [-1.878, 3.568, -13.193], [-5.956, 6.238, -13.22], [-0.14, 6.267, -13.129], [-4.023, 8.773, -13.108], [-4.051, 5.004, -12.647], [-2.11, 7.687, -12.145], [-2.035, 1.587, -11.938], [-3.857, 10.745, -11.916], [0.058, 4.222, -11.783], [-5.813, 8.072, -11.713], [-2.177, 5.416, -11.176], [-3.959, 3.166, -11.163], [-4.035, 5.2, -9.747], [-1.496, 7.163, -9.714], [-5.7, 6.878, -9.648], [1.889, 6.756, -9.597], [0.026, 5.325, -9.612], [0.056, 0.131, -9.583], [-3.819, 9.547, -7.725], [-1.967, 2.722, -7.699], [-3.847, 4.122, -7.664], [-5.726, 8.178, -7.694], [-1.917, 8.189, -7.666], [-0.014, 4.02, -7.681], [-1.914, 6.792, -5.77], [-5.759, 6.814, -5.772], [-1.929, 1.354, -5.779], [-3.844, 5.462, -5.748], [0.01, 0.011, -5.781], [0.002, 5.422, -5.778], [-3.846, 4.08, -3.846], [-3.846, 9.519, -3.846], [0.0, 4.08, -3.846], [-1.923, 8.159, -3.846], [1.923, 2.72, -3.846], [-1.923, 2.72, -3.846], [-1.923, 6.8, -1.923], [-5.77, 6.8, -1.923], [-1.923, 1.36, -1.923], [-3.846, 5.44, -1.923], [0.0, 0.0, -1.923], [0.0, 5.44, -1.923], [-3.846, 4.08, 0.0], [-3.846, 9.519, 0.0], [0.0, 4.08, 0.0], [-1.923, 8.159, 0.0], [1.923, 2.72, 0.0], [-1.923, 2.72, 0.0], [-1.923, 6.8, 1.923], [-5.77, 6.8, 1.923], [-1.923, 1.36, 1.923], [-3.846, 5.44, 1.923], [0.0, 0.0, 1.923], [0.0, 5.44, 1.923], [-3.846, 4.08, 3.846], [-3.846, 9.519, 3.846], [0.0, 4.08, 3.846], [-1.923, 8.159, 3.846], [1.923, 2.72, 3.846], [-1.923, 2.72, 3.846], [-1.926, 6.811, 5.772], [-5.778, 6.785, 5.763], [-1.918, 1.365, 5.786], [-3.842, 5.442, 5.759], [-0.012, -0.017, 5.791], [-0.002, 5.45, 5.764], [-3.83, 4.079, 7.671], [-1.921, 8.183, 7.691], [0.004, 4.09, 7.682], [1.892, 2.694, 7.686], [-3.881, 9.501, 7.731], [-1.908, 2.716, 7.728], [-3.837, 5.496, 9.537], [-5.822, 6.722, 9.573], [-1.894, 6.805, 9.591], [0.021, 5.458, 9.602], [-3.903, 10.815, 9.707], [-1.92, 1.388, 9.701], [-3.827, 4.213, 11.458], [-5.845, 8.003, 11.51], [-1.815, 8.154, 11.53], [0.081, 4.134, 11.536], [-3.891, 9.337, 11.591], [-1.916, 2.867, 11.593], [0.914, 5.59, 13.285], [-2.576, 9.87, 13.554], [-4.1, 5.356, 13.531], [-1.084, 7.182, 13.552], [-6.105, 6.844, 13.561], [2.838, 4.234, 13.936], [-2.331, 2.432, 13.914], [-0.914, 4.476, 14.173], [-0.678, 0.924, 14.946], [-2.494, 6.074, 15.078], [1.128, 3.224, 15.13], [-4.302, 3.415, 15.088], [-5.378, 6.079, 15.856], [-3.592, 8.742, 15.958], [0.296, 6.011, 16.094], [-1.642, 3.393, 16.211], [-5.584, 4.091, 16.719], [-1.656, 1.309, 16.829], [-3.596, 6.796, 16.823], [0.306, 4.042, 16.964], [2.223, 4.739, 17.524], [-1.704, 7.522, 17.526], [0.257, 1.976, 17.568], [-3.686, 4.797, 17.579], [-6.5, 4.763, 18.485], [-2.677, 2.014, 18.538], [-4.595, 7.488, 18.511], [-0.74, 4.789, 18.585], [-6.467, 6.766, 19.294], [-2.648, 4.06, 19.255], [-4.534, 9.495, 19.278], [-0.753, 6.818, 19.286], [-0.673, 0.63, 20.037], [-4.544, 3.381, 20.029], [1.243, 3.366, 20.023], [-2.644, 6.1, 20.022], [-5.499, 6.09, 21.018], [-1.661, 3.366, 20.988], [-3.577, 8.813, 21.014], [0.263, 6.099, 21.002], [-5.526, 4.067, 21.761], [-1.683, 1.347, 21.743], [-3.603, 6.786, 21.763], [0.233, 4.072, 21.733], [0.213, 2.051, 22.494], [-3.628, 4.762, 22.51], [2.131, 4.766, 22.5], [-1.708, 7.483, 22.502], [-6.515, 4.761, 23.483], [-2.663, 2.051, 23.47], [-4.59, 7.484, 23.485], [-0.75, 4.756, 23.468], [-6.488, 6.785, 24.212], [-2.643, 4.067, 24.237], [-4.577, 9.511, 24.224], [-0.709, 6.776, 24.208], [-0.694, 0.657, 24.967], [-4.54, 3.356, 24.977], [1.219, 3.366, 24.972], [-2.61, 6.092, 24.976], [-5.526, 6.094, 25.954], [-1.658, 3.384, 25.976], [-3.574, 8.797, 25.936], [0.262, 6.093, 25.938], [-5.531, 4.057, 26.69], [-1.677, 1.348, 26.679], [-3.619, 6.787, 26.691], [0.239, 4.076, 26.693], [0.197, 2.068, 27.489], [-3.629, 4.766, 27.414], [2.141, 4.759, 27.428], [-1.728, 7.48, 27.495]]}, "structure_relaxed_in_r2scan": {"lattice_angstrom": [[3.846, 5.44, 0.0], [-7.693, 5.44, 0.0], [-1.521, -2.896, 44.138]], "species": ["Pd", "Pd", "Pd", "Pd", "B", "B", "B", "B", "Pd", "Pd", "Pd", "Pd", "Pd", "Pd", "Pd", "Pd", "Si", "Si", "Si", "Si", "Si", "Si", "Pd", "Pd", "Si", "Si", "Si", "Si", "Si", "Si", "Si", "Si", "Si", "Si", "Si", "Si", "Si", "Si", "Si", "Si", "Si", "Si", "Si", "Si", "Si", "Si", "Si", "Si", "Si", "Si", "Si", "Si", "Si", "Si", "Si", "Si", "Si", "Si", "Si", "Si", "Si", "Si", "Si", "Si", "Si", "Si", "Si", "Si", "Si", "Si", "Si", "Si", "Si", "Si", "Si", "Si", "Si", "Si", "Si", "Si", "Si", "Si", "Si", "Si", "Si", "Si", "Si", "Si", "Si", "Si", "Si", "Si", "Si", "Si", "Si", "Si", "Pd", "Pd", "Si", "Si", "Si", "Si", "Si", "Si", "Pd", "Pd", "Pd", "Pd", "Pd", "Pd", "Pd", "Pd", "B", "B", "B", "B", "Pd", "Pd", "Pd", "Pd", "Pd", "Pd", "Pd", "Pd", "B", "B", "B", "B", "Pd", "Pd", "Pd", "Pd", "Pd", "Pd", "Pd", "Pd", "B", "B", "B", "B", "Pd", "Pd", "Pd", "Pd", "Pd", "Pd", "Pd", "Pd", "B", "B", "B", "B", "Pd", "Pd", "Pd", "Pd", "Pd", "Pd", "Pd", "Pd", "B", "B", "B", "B", "Pd", "Pd", "Pd", "Pd"], "cartesian_positions_angstrom": [[-5.027, 7.65, -15.723], [-3.145, 10.378, -15.715], [-1.138, 4.891, -15.711], [-2.966, 2.255, -15.644], [-0.95, 6.88, -15.125], [0.751, 1.516, -14.997], [2.714, 4.185, -14.944], [-3.079, 4.289, -14.902], [-1.17, 8.868, -14.177], [-2.897, 6.399, -14.258], [0.858, 3.493, -14.094], [2.8, 6.142, -13.912], [-1.888, 3.604, -13.175], [-5.954, 6.23, -13.243], [-0.118, 6.251, -13.14], [-4.059, 8.755, -13.102], [-4.034, 5.068, -12.658], [-2.155, 7.676, -12.211], [-2.072, 1.644, -11.918], [-3.796, 10.7, -11.889], [0.047, 4.218, -11.799], [-5.84, 8.047, -11.691], [-2.168, 5.474, -11.124], [-4.004, 3.174, -11.226], [-4.084, 5.146, -9.774], [-1.426, 7.22, -9.717], [-5.712, 6.876, -9.623], [1.898, 6.719, -9.592], [0.015, 5.309, -9.603], [0.059, 0.101, -9.556], [-3.811, 9.531, -7.7], [-1.973, 2.71, -7.71], [-3.848, 4.122, -7.658], [-5.722, 8.168, -7.676], [-1.911, 8.18, -7.647], [-0.014, 4.01, -7.676], [-1.907, 6.785, -5.761], [-5.757, 6.814, -5.762], [-1.93, 1.352, -5.784], [-3.842, 5.464, -5.743], [0.013, 0.011, -5.778], [0.004, 5.413, -5.778], [-3.846, 4.08, -3.846], [-3.846, 9.519, -3.846], [0.0, 4.08, -3.846], [-1.923, 8.159, -3.846], [1.923, 2.72, -3.846], [-1.923, 2.72, -3.846], [-1.923, 6.8, -1.923], [-5.77, 6.8, -1.923], [-1.923, 1.36, -1.923], [-3.846, 5.44, -1.923], [0.0, 0.0, -1.923], [0.0, 5.44, -1.923], [-3.846, 4.08, 0.0], [-3.846, 9.519, 0.0], [0.0, 4.08, 0.0], [-1.923, 8.159, 0.0], [1.923, 2.72, 0.0], [-1.923, 2.72, 0.0], [-1.923, 6.8, 1.923], [-5.77, 6.8, 1.923], [-1.923, 1.36, 1.923], [-3.846, 5.44, 1.923], [0.0, 0.0, 1.923], [0.0, 5.44, 1.923], [-3.846, 4.08, 3.846], [-3.846, 9.519, 3.846], [0.0, 4.08, 3.846], [-1.923, 8.159, 3.846], [1.923, 2.72, 3.846], [-1.923, 2.72, 3.846], [-1.922, 6.808, 5.762], [-5.776, 6.784, 5.76], [-1.918, 1.367, 5.787], [-3.839, 5.441, 5.757], [-0.012, -0.015, 5.787], [0.002, 5.448, 5.763], [-3.824, 4.077, 7.666], [-1.92, 8.188, 7.667], [0.009, 4.089, 7.679], [1.897, 2.697, 7.678], [-3.876, 9.505, 7.726], [-1.904, 2.714, 7.736], [-3.835, 5.5, 9.522], [-5.811, 6.737, 9.566], [-1.884, 6.804, 9.545], [0.029, 5.458, 9.587], [-3.889, 10.825, 9.692], [-1.914, 1.394, 9.711], [-3.832, 4.226, 11.455], [-5.826, 8.034, 11.501], [-1.818, 8.155, 11.46], [0.079, 4.135, 11.516], [-3.868, 9.345, 11.563], [-1.917, 2.884, 11.604], [0.901, 5.588, 13.285], [-2.61, 9.905, 13.53], [-4.128, 5.352, 13.532], [-1.107, 7.142, 13.452], [-6.094, 6.865, 13.546], [2.843, 4.218, 13.964], [-2.353, 2.429, 13.935], [-0.925, 4.556, 14.247], [-0.665, 0.924, 14.919], [-2.511, 6.134, 15.046], [1.109, 3.226, 15.123], [-4.375, 3.332, 15.052], [-5.367, 6.036, 15.796], [-3.597, 8.766, 15.957], [0.286, 6.012, 16.071], [-1.668, 3.369, 16.184], [-5.573, 4.081, 16.729], [-1.619, 1.279, 16.827], [-3.601, 6.793, 16.814], [0.294, 4.034, 16.957], [2.203, 4.739, 17.555], [-1.721, 7.524, 17.55], [0.247, 1.997, 17.604], [-3.69, 4.798, 17.567], [-6.499, 4.768, 18.483], [-2.706, 2.03, 18.478], [-4.615, 7.497, 18.471], [-0.764, 4.802, 18.54], [-6.462, 6.761, 19.305], [-2.657, 4.066, 19.246], [-4.526, 9.491, 19.282], [-0.75, 6.819, 19.287], [-0.669, 0.625, 20.055], [-4.521, 3.371, 20.06], [1.253, 3.364, 20.047], [-2.638, 6.099, 20.04], [-5.486, 6.087, 21.004], [-1.637, 3.342, 20.943], [-3.569, 8.803, 20.998], [0.285, 6.083, 20.962], [-5.521, 4.067, 21.764], [-1.683, 1.344, 21.749], [-3.592, 6.78, 21.774], [0.232, 4.071, 21.739], [0.202, 2.06, 22.534], [-3.62, 4.76, 22.529], [2.126, 4.767, 22.528], [-1.709, 7.49, 22.529], [-6.517, 4.776, 23.463], [-2.681, 2.053, 23.447], [-4.596, 7.48, 23.475], [-0.758, 4.768, 23.447], [-6.494, 6.79, 24.238], [-2.64, 4.063, 24.245], [-4.57, 9.509, 24.23], [-0.715, 6.778, 24.229], [-0.685, 0.645, 25.008], [-4.515, 3.342, 25.034], [1.239, 3.36, 25.015], [-2.591, 6.072, 25.028], [-5.524, 6.085, 25.958], [-1.626, 3.358, 25.945], [-3.549, 8.796, 25.915], [0.281, 6.085, 25.94], [-5.523, 4.058, 26.721], [-1.67, 1.343, 26.706], [-3.638, 6.807, 26.699], [0.24, 4.077, 26.711], [0.182, 2.084, 27.563], [-3.616, 4.782, 27.449], [2.131, 4.756, 27.472], [-1.763, 7.495, 27.552]]}}, {"contact_face": "(101)", "contact_strains_percent": [-0.1, -4.0], "area_angstrom2": 83.7, "formula": "B24Pd64Si100", "electron_barrier_eV": 0.56, "hole_barrier_eV": 0.56, "interface_energy_J_per_m2": 0.08, "depth_of_the_deepest_atom_whose_bonding_differs_from_the_bulks_angstrom": 3.8, "k_mesh": [6, 2, 1], "largest_force_eV_per_angstrom": 0.064, "relaxation_settled": true, "thickest_mixed_layer_angstrom": 2.7, "contact_atoms": 88, "contact_atoms_over_3.6_angstrom_from_the_semiconductors": 45, "structure_from_the_learned_potential": {"lattice_angstrom": [[0.0, 5.44, 0.0], [-15.386, 0.0, 0.0], [-5.688, 2.461, 36.868]], "species": ["Pd", "Pd", "Pd", "Pd", "Pd", "Pd", "B", "B", "B", "B", "B", "B", "Pd", "Pd", "Pd", "Pd", "Pd", "Pd", "Si", "Pd", "Pd", "Pd", "Pd", "Pd", "Si", "Si", "Si", "Si", "Si", "Pd", "Pd", "Si", "Pd", "Si", "Si", "Si", "Si", "Si", "Si", "Si", "Si", "Si", "Si", "Si", "Si", "Si", "Si", "Si", "Si", "Si", "Si", "Si", "Si", "Si", "Si", "Si", "Si", "Si", "Si", "Si", "Si", "Si", "Si", "Si", "Si", "Si", "Si", "Si", "Si", "Si", "Si", "Si", "Si", "Si", "Si", "Si", "Si", "Si", "Si", "Si", "Si", "Si", "Si", "Si", "Si", "Si", "Si", "Si", "Si", "Si", "Si", "Si", "Si", "Si", "Si", "Si", "Si", "Si", "Si", "Si", "Si", "Si", "Si", "Si", "Si", "Si", "Si", "Si", "Si", "Si", "Si", "Si", "Si", "Si", "Si", "Si", "Si", "Si", "Si", "Pd", "Si", "Si", "Pd", "Si", "Si", "Si", "Si", "Pd", "Pd", "Si", "Pd", "Pd", "Pd", "Pd", "Pd", "Pd", "Pd", "Pd", "Pd", "Pd", "B", "B", "B", "B", "B", "B", "Pd", "Pd", "Pd", "Pd", "Pd", "Pd", "Pd", "Pd", "Pd", "Pd", "Pd", "Pd", "B", "B", "B", "B", "B", "B", "Pd", "Pd", "Pd", "Pd", "Pd", "Pd", "Pd", "Pd", "Pd", "Pd", "Pd", "Pd", "B", "B", "B", "B", "B", "B", "Pd", "Pd", "Pd", "Pd", "Pd", "Pd"], "cartesian_positions_angstrom": [[-9.666, 5.256, -15.476], [-10.444, 2.533, -15.429], [-0.225, 2.509, -15.291], [-4.409, 5.226, -15.295], [-5.444, 2.516, -15.309], [-14.536, 5.144, -15.23], [-6.222, 4.382, -14.669], [-11.366, 4.271, -14.709], [-3.709, 1.612, -14.579], [-13.838, 1.576, -14.58], [-0.907, 4.341, -14.483], [-8.757, 1.474, -14.534], [-8.002, 3.399, -14.024], [-2.675, 3.3, -13.856], [-2.005, 0.56, -13.756], [-12.115, 0.51, -13.782], [-6.958, 0.739, -13.677], [-12.906, 3.204, -13.586], [-10.669, 2.248, -13.056], [-14.95, 1.382, -12.816], [-5.305, 4.053, -12.777], [-9.447, 0.188, -12.737], [-4.381, 1.37, -12.587], [-0.577, 4.205, -12.05], [-3.106, 4.777, -11.918], [-1.863, 2.177, -11.819], [-11.172, 4.349, -11.782], [-6.62, 2.282, -11.733], [-7.399, 4.685, -11.738], [-9.108, 2.93, -11.467], [-13.364, 5.116, -11.314], [-14.0, 2.882, -11.341], [-3.972, 3.127, -10.424], [-0.034, 5.322, -9.791], [-9.585, 1.439, -9.688], [-3.86, 0.034, -9.643], [-5.811, 1.388, -9.641], [-1.918, 1.342, -9.61], [-11.549, 0.089, -9.618], [-13.577, 1.439, -9.542], [-7.712, 5.452, -9.539], [0.004, 4.108, -7.747], [-3.826, 4.067, -7.719], [-11.537, 4.112, -7.716], [-9.63, 2.72, -7.707], [-5.756, 2.727, -7.694], [-1.889, 2.726, -7.7], [-7.691, 4.048, -7.675], [-13.467, 2.762, -7.623], [-13.461, 1.355, -5.75], [-9.617, 1.367, -5.773], [-5.762, 1.352, -5.772], [-1.916, 1.365, -5.774], [-11.535, 0.004, -5.769], [-7.693, 0.001, -5.772], [-3.836, 0.002, -5.773], [-0.003, 0.002, -5.789], [-11.539, 4.08, -3.846], [-7.693, 4.08, -3.846], [-3.846, 4.08, -3.846], [0.0, 4.08, -3.846], [-9.616, 2.72, -3.846], [-5.77, 2.72, -3.846], [-1.923, 2.72, -3.846], [-13.462, 2.72, -3.846], [-9.616, 1.36, -1.923], [-5.77, 1.36, -1.923], [-1.923, 1.36, -1.923], [-13.462, 1.36, -1.923], [-7.693, 0.0, -1.923], [-3.846, 0.0, -1.923], [0.0, 0.0, -1.923], [-11.539, 0.0, -1.923], [-7.693, 4.08, 0.0], [-3.846, 4.08, 0.0], [0.0, 4.08, 0.0], [-11.539, 4.08, 0.0], [-5.77, 2.72, 0.0], [-1.923, 2.72, 0.0], [-13.462, 2.72, 0.0], [-9.616, 2.72, 0.0], [-5.77, 1.36, 1.923], [-1.923, 1.36, 1.923], [-13.462, 1.36, 1.923], [-9.616, 1.36, 1.923], [-3.846, 0.0, 1.923], [0.0, 0.0, 1.923], [-11.539, 0.0, 1.923], [-7.693, 0.0, 1.923], [-3.846, 4.08, 3.846], [0.0, 4.08, 3.846], [-11.539, 4.08, 3.846], [-7.693, 4.08, 3.846], [-1.923, 2.72, 3.846], [-13.462, 2.72, 3.846], [-9.616, 2.72, 3.846], [-5.77, 2.72, 3.846], [-1.964, 1.372, 5.798], [-13.452, 1.289, 5.716], [-9.601, 1.348, 5.747], [-5.758, 1.408, 5.811], [-0.024, 0.012, 5.751], [-11.523, -0.031, 5.749], [-7.67, 0.018, 5.789], [-3.87, 0.009, 5.81], [0.026, 3.963, 7.553], [-11.578, 3.97, 7.604], [-9.582, 2.738, 7.637], [-5.774, 2.78, 7.76], [-2.003, 2.791, 7.724], [-13.47, 2.574, 7.648], [-7.675, 4.131, 7.744], [-3.895, 4.264, 7.874], [-9.616, 1.215, 9.401], [-11.525, 5.348, 9.464], [-14.911, 4.861, 9.622], [-13.4, 1.328, 9.682], [-6.031, 1.602, 9.79], [-7.721, 5.343, 9.804], [-1.951, 4.506, 9.841], [-2.118, 1.719, 9.807], [-4.08, 0.317, 9.953], [-0.155, 1.174, 11.044], [-14.267, 3.204, 11.116], [-11.174, 4.212, 11.468], [-9.843, 2.201, 11.464], [-6.159, 3.388, 11.492], [-3.891, 4.312, 11.874], [-8.396, 4.291, 11.923], [-1.562, 3.496, 11.969], [-12.365, 2.145, 12.047], [-7.65, 1.627, 12.305], [-2.827, 1.505, 12.188], [-13.347, 4.962, 12.467], [-10.605, 0.256, 13.185], [-15.135, 2.69, 13.394], [-6.025, 5.219, 13.478], [-0.757, 5.292, 13.448], [-5.082, 2.521, 13.542], [-10.118, 2.89, 13.717], [-9.069, 4.6, 14.118], [-1.634, 1.646, 13.988], [-4.253, 4.4, 14.102], [-11.889, 1.678, 14.166], [-6.753, 1.594, 14.258], [-14.379, 4.476, 14.231], [-2.465, 3.442, 14.718], [-12.606, 3.567, 14.914], [-7.527, 3.474, 14.966], [-3.37, 0.697, 14.859], [-13.643, 0.872, 14.933], [-8.519, 0.862, 15.041], [-15.222, 4.306, 16.142], [-4.971, 4.288, 16.146], [-10.044, 4.317, 16.198], [-0.83, 1.6, 16.004], [-5.969, 1.564, 16.232], [-11.1, 1.579, 16.169], [-1.664, 3.359, 16.726], [-6.728, 3.399, 16.935], [-11.82, 3.406, 16.889], [-4.187, 0.64, 16.852], [-9.354, 0.664, 16.986], [-14.474, 0.673, 16.882], [-2.385, 5.181, 17.47], [-7.543, 5.186, 17.673], [-12.664, 5.187, 17.599], [-3.407, 2.455, 17.538], [-8.502, 2.465, 17.666], [-13.629, 2.469, 17.56], [-15.235, 0.558, 18.821], [-4.938, 0.542, 18.861], [-10.102, 0.577, 18.931], [-0.867, 3.257, 18.735], [-5.944, 3.289, 18.907], [-11.063, 3.29, 18.876], [-1.658, 5.053, 19.428], [-6.736, 5.124, 19.62], [-11.896, 5.079, 19.568], [-4.183, 2.359, 19.554], [-9.262, 2.374, 19.628], [-14.449, 2.409, 19.486], [-2.435, 1.382, 20.21], [-7.471, 1.485, 20.4], [-12.69, 1.457, 20.26], [-3.36, 4.116, 20.321], [-8.509, 4.185, 20.353], [-13.636, 4.143, 20.322]]}, "structure_relaxed_in_r2scan": {"lattice_angstrom": [[0.0, 5.44, 0.0], [-15.386, 0.0, 0.0], [-5.678, 2.386, 36.845]], "species": ["Pd", "Pd", "Pd", "Pd", "Pd", "Pd", "B", "B", "B", "B", "B", "B", "Pd", "Pd", "Pd", "Pd", "Pd", "Pd", "Si", "Pd", "Pd", "Pd", "Pd", "Pd", "Si", "Si", "Si", "Si", "Si", "Pd", "Pd", "Si", "Pd", "Si", "Si", "Si", "Si", "Si", "Si", "Si", "Si", "Si", "Si", "Si", "Si", "Si", "Si", "Si", "Si", "Si", "Si", "Si", "Si", "Si", "Si", "Si", "Si", "Si", "Si", "Si", "Si", "Si", "Si", "Si", "Si", "Si", "Si", "Si", "Si", "Si", "Si", "Si", "Si", "Si", "Si", "Si", "Si", "Si", "Si", "Si", "Si", "Si", "Si", "Si", "Si", "Si", "Si", "Si", "Si", "Si", "Si", "Si", "Si", "Si", "Si", "Si", "Si", "Si", "Si", "Si", "Si", "Si", "Si", "Si", "Si", "Si", "Si", "Si", "Si", "Si", "Si", "Si", "Si", "Si", "Si", "Si", "Si", "Si", "Si", "Pd", "Si", "Si", "Pd", "Si", "Si", "Si", "Si", "Pd", "Pd", "Si", "Pd", "Pd", "Pd", "Pd", "Pd", "Pd", "Pd", "Pd", "Pd", "Pd", "B", "B", "B", "B", "B", "B", "Pd", "Pd", "Pd", "Pd", "Pd", "Pd", "Pd", "Pd", "Pd", "Pd", "Pd", "Pd", "B", "B", "B", "B", "B", "B", "Pd", "Pd", "Pd", "Pd", "Pd", "Pd", "Pd", "Pd", "Pd", "Pd", "Pd", "Pd", "B", "B", "B", "B", "B", "B", "Pd", "Pd", "Pd", "Pd", "Pd", "Pd"], "cartesian_positions_angstrom": [[-9.658, 5.28, -15.443], [-10.438, 2.558, -15.451], [-0.182, 2.533, -15.301], [-4.426, 5.242, -15.314], [-5.432, 2.54, -15.318], [-14.522, 5.156, -15.232], [-6.235, 4.394, -14.694], [-11.387, 4.267, -14.73], [-3.712, 1.613, -14.55], [-13.791, 1.557, -14.585], [-0.913, 4.362, -14.527], [-8.771, 1.506, -14.504], [-7.991, 3.419, -13.967], [-2.63, 3.276, -13.819], [-2.036, 0.518, -13.724], [-12.065, 0.502, -13.758], [-6.948, 0.762, -13.683], [-12.867, 3.163, -13.544], [-10.604, 2.276, -13.069], [-14.957, 1.37, -12.82], [-5.285, 4.077, -12.801], [-9.415, 0.228, -12.69], [-4.374, 1.392, -12.54], [-0.561, 4.21, -12.008], [-3.107, 4.714, -11.881], [-1.778, 2.131, -11.833], [-11.177, 4.366, -11.826], [-6.617, 2.318, -11.75], [-7.374, 4.685, -11.745], [-9.14, 3.02, -11.398], [-13.354, 5.08, -11.297], [-14.019, 2.853, -11.334], [-4.31, 3.256, -10.339], [-0.043, 5.329, -9.764], [-9.606, 1.428, -9.686], [-3.847, 0.043, -9.6], [-5.815, 1.356, -9.637], [-1.914, 1.34, -9.62], [-11.544, 0.064, -9.622], [-13.57, 1.42, -9.534], [-7.735, 5.445, -9.547], [0.008, 4.096, -7.741], [-3.823, 4.06, -7.697], [-11.537, 4.1, -7.718], [-9.635, 2.707, -7.705], [-5.76, 2.727, -7.704], [-1.892, 2.717, -7.702], [-7.7, 4.043, -7.68], [-13.465, 2.751, -7.618], [-13.461, 1.348, -5.746], [-9.622, 1.363, -5.77], [-5.765, 1.347, -5.778], [-1.915, 1.362, -5.775], [-11.535, -0.003, -5.773], [-7.697, -0.003, -5.778], [-3.837, 0.001, -5.771], [-0.003, -0.004, -5.79], [-11.539, 4.08, -3.846], [-7.693, 4.08, -3.846], [-3.846, 4.08, -3.846], [0.0, 4.08, -3.846], [-9.616, 2.72, -3.846], [-5.77, 2.72, -3.846], [-1.923, 2.72, -3.846], [-13.462, 2.72, -3.846], [-9.616, 1.36, -1.923], [-5.77, 1.36, -1.923], [-1.923, 1.36, -1.923], [-13.462, 1.36, -1.923], [-7.693, 0.0, -1.923], [-3.846, 0.0, -1.923], [0.0, 0.0, -1.923], [-11.539, 0.0, -1.923], [-7.693, 4.08, 0.0], [-3.846, 4.08, 0.0], [0.0, 4.08, 0.0], [-11.539, 4.08, 0.0], [-5.77, 2.72, 0.0], [-1.923, 2.72, 0.0], [-13.462, 2.72, 0.0], [-9.616, 2.72, 0.0], [-5.77, 1.36, 1.923], [-1.923, 1.36, 1.923], [-13.462, 1.36, 1.923], [-9.616, 1.36, 1.923], [-3.846, 0.0, 1.923], [0.0, 0.0, 1.923], [-11.539, 0.0, 1.923], [-7.693, 0.0, 1.923], [-3.846, 4.08, 3.846], [0.0, 4.08, 3.846], [-11.539, 4.08, 3.846], [-7.693, 4.08, 3.846], [-1.923, 2.72, 3.846], [-13.462, 2.72, 3.846], [-9.616, 2.72, 3.846], [-5.77, 2.72, 3.846], [-1.979, 1.364, 5.79], [-13.465, 1.305, 5.735], [-9.608, 1.356, 5.75], [-5.771, 1.405, 5.805], [-0.033, 0.01, 5.761], [-11.534, -0.017, 5.75], [-7.68, 0.016, 5.793], [-3.888, 0.002, 5.81], [-0.015, 3.978, 7.586], [-11.6, 3.993, 7.608], [-9.598, 2.756, 7.632], [-5.8, 2.762, 7.76], [-2.043, 2.761, 7.72], [-13.49, 2.598, 7.671], [-7.684, 4.139, 7.756], [-3.935, 4.241, 7.857], [-9.624, 1.23, 9.386], [-11.53, 5.363, 9.476], [-14.91, 4.923, 9.643], [-13.38, 1.374, 9.714], [-6.016, 1.582, 9.792], [-7.736, 5.363, 9.807], [-1.964, 4.478, 9.671], [-2.106, 1.62, 9.775], [-4.094, 0.26, 9.984], [-0.118, 1.272, 11.033], [-14.243, 3.311, 11.148], [-11.15, 4.235, 11.479], [-9.796, 2.226, 11.445], [-6.105, 3.37, 11.507], [-3.759, 4.259, 11.863], [-8.318, 4.302, 11.943], [-1.483, 3.425, 11.839], [-12.386, 2.202, 12.059], [-7.614, 1.606, 12.282], [-2.812, 1.485, 12.16], [-13.29, 5.045, 12.482], [-10.544, 0.335, 13.17], [-15.111, 2.685, 13.419], [-5.908, 5.233, 13.385], [-0.764, 5.279, 13.37], [-5.034, 2.529, 13.545], [-10.216, 2.994, 13.643], [-9.094, 4.599, 14.162], [-1.607, 1.635, 13.967], [-4.182, 4.402, 14.071], [-11.889, 1.696, 14.158], [-6.708, 1.572, 14.217], [-14.404, 4.516, 14.201], [-2.434, 3.438, 14.7], [-12.665, 3.553, 14.931], [-7.49, 3.506, 14.892], [-3.351, 0.706, 14.853], [-13.637, 0.869, 14.941], [-8.483, 0.884, 15.006], [-15.241, 4.296, 16.119], [-4.949, 4.27, 16.117], [-10.031, 4.33, 16.176], [-0.823, 1.584, 16.0], [-5.963, 1.56, 16.207], [-11.067, 1.595, 16.136], [-1.656, 3.342, 16.717], [-6.717, 3.406, 16.878], [-11.814, 3.408, 16.863], [-4.177, 0.626, 16.832], [-9.319, 0.682, 16.945], [-14.463, 0.66, 16.872], [-2.382, 5.159, 17.465], [-7.537, 5.17, 17.664], [-12.664, 5.174, 17.591], [-3.396, 2.436, 17.519], [-8.47, 2.463, 17.645], [-13.602, 2.45, 17.565], [-15.235, 0.541, 18.8], [-4.952, 0.522, 18.824], [-10.094, 0.558, 18.879], [-0.84, 3.24, 18.731], [-5.929, 3.254, 18.862], [-11.026, 3.276, 18.834], [-1.645, 5.023, 19.412], [-6.72, 5.058, 19.613], [-11.872, 5.047, 19.544], [-4.182, 2.327, 19.526], [-9.246, 2.344, 19.598], [-14.448, 2.377, 19.483], [-2.431, 1.356, 20.183], [-7.465, 1.428, 20.365], [-12.688, 1.417, 20.228], [-3.366, 4.092, 20.28], [-8.494, 4.142, 20.359], [-13.62, 4.105, 20.309]]}}], "notes_on_the_results": {"notes": ["in 3 of its 4 cells the two crystals have mixed, so the interface isn't abrupt: the barrier there is that of the mixed layer found, and not of the contact's own crystal and face, and the interface energy includes the heat of that reaction, as far as this thin cell and short search let it go", "the search could add or remove atoms at the chemical potentials given, as if from a reservoir, and the interface energy includes what that gained; had the two crystals been their only source, with pure elements left over, the same cells would give 0.32 J/m², or less if those elements reacted in turn"]}, "run_times": ["structure search with the learned potential PET-MAD, 8 runs (107 to 208 atoms): 556 to 942 s each on 16 vCPUs (AMD EPYC, Intel Xeon).", "r²SCAN relaxation in our DFT code, 4 runs (107 to 188 atoms): 142 to 741 s each on 16 vCPUs (AMD EPYC, Intel Xeon).", "r²SCAN single point in our DFT code (107 atoms): 419 s on 16 vCPUs (AMD EPYC).", "r²SCAN single point in our DFT code, 3 runs (145 to 188 atoms): 214 to 331 s each on 16 vCPUs (AMD EPYC, Intel Xeon)."]}